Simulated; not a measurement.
{"reaction": "[Fe(OH)(H₂O)₅]²⁺ + H⁺ + e⁻ ⇌ [Fe(H₂O)₆]²⁺", "what": "Reduction of Fe(III) with only water's ligands, at a net charge of +2, to Fe(II), with a proton for each electron", "about": "An equilibrium in water at 25 °C and infinite dilution, of the sort that decides what wet etches, cleans and polishes dissolve and keep in solution. A complex here has one central atom, and is given in its lowest form found, with whatever number of bound waters that has. Ions and ligands are crossed to fill series, so many of these species would really precipitate, polymerise or react further, or form too slowly to be seen, and none of that is considered.", "series": ["Reduction of M(III) with only water's ligands, at a net charge of +2, to M(II), with a proton for each electron", "Reduction of Fe(III) with only water's ligands, at a net charge of q, to Fe(II), with a proton for each electron"], "method": {"solvent": "There are two models of the water, both inside a continuum. The fuller one gives each solute 12 explicit outer waters, beyond any that are bound to its centre. The other has no outer waters. The continuum has no hydrogen bonds, and hydrates small or highly charged ions too weakly, so without outer waters a reaction that neutralises charge is often too favourable by many powers of ten.", "structures": "The learned potential OrbMol-v2, with a cheap continuum and corrections from DFT, searched the number of bound waters, the donors, the protons' places, the shape and the conformation. The lowest forms were then relaxed in B3LYP-D4 by PySCF, in C-PCM water with SMD's radii, with def2-SVP on H to F, def2-TZVP on heavier atoms (less the main groups' f functions), and diffuse functions on N, chalcogens and halogens. They were ranked by their free energy in ωB97M-V, the main method, less 8 kJ/mol for each bound water, which is our estimate of its gain from outer waters. The lowest was given outer waters, as were any close second and any likely form with one or two more bound waters, which may last only among outer ones. The lowest of those was then taken, by that method and the potential's vibrations, or by DFT's own where those were in doubt. It's used in every method. The model with no outer waters uses the form from which that cluster was begun, which needn't be its own lowest. Except under its clusters, a species is described below as it is with no outer waters.", "outer_waters": "The learned potential searched about 250 arrangements of the outer waters on that form, and B3LYP-D4 relaxed the whole of the likeliest cluster in which the solute keeps its protons and ligands. Its vibrations are from one-sided differences of DFT's forces, less the potential's estimate of their anharmonic error. A solute X has the chemical potential of X(H₂O)₁₂, less that of (H₂O)₁₂ at a twelfth of the liquid's concentration. One minimum so stands for the liquid's many arrangements. Bound waters may come off as it relaxes, which leaves more than 12 outer ones, and those further ones are subtracted at water's own chemical potential. The solute's conformation isn't searched again among the waters, so it may keep an inner hydrogen bond that they would really open. A free ligand, or an ion with only water's ligands, usually has the mean of two or three independent searches. Any CCSD(T) value with outer waters is ωB97M-V's, plus what CCSD(T) changes in the reaction without them, in which each proton is for this counted as H₃O⁺ less H₂O. There is none if a species has another form among the waters.", "free_energies": "All methods share the terms for nuclear motion: a rigid rotor with B3LYP-D4's unscaled harmonic vibrations, from differences of its forces, with Grimme's free-rotor entropy for modes under about 100 cm⁻¹. Small imaginary wavenumbers, which waters' nearly free turns often give, count as real. The terms include the spin's multiplicity and the symmetry number, which for a complex and its clusters is that of its donors on the nearest ideal polyhedron, halved if it's chiral and its ligand isn't. A linear complex has the whole molecule's, if that is larger. Other forms, conformers and orbital degeneracy aren't counted. Solutes are at 1 mol/L, and water is the pure liquid.", "energies": "Final energies are single points by PySCF, in the def2-TZVPD basis with density fitting, in SMD's continuum of water at 25 °C, with SMD18's radii for Br and I and at least 2 Å for each metal. Elements past Kr have def2's scalar-relativistic core potentials, and there is no other relativity, no spin–orbit coupling and no counterpoise correction. The second continuum is C-PCM, with 1.2 times the van der Waals radii (1.32 Å for H, and at least 2.4 Å for metals) and no surface tensions. The values in a vacuum are on the same structures. There most ions with two or more negative charges don't bind their last electrons, which only the basis holds in. Open shells are unrestricted. Several fillings of the centre's open shell were tried where its levels lie close.", "water": "With outer waters, a water molecule's chemical potential is the step from (H₂O)₁₂ to (H₂O)₁₃, by the means of about 16 searches of each. Without them, it's that of one molecule in the continuum, at 55.34 mol/L.", "electrons": "The electron is at the standard hydrogen electrode, with H₂ gas at 1 bar calculated in the same method.", "properties": "Charges, spins and Wiberg's bond orders are of ωB97M-V's orbitals in SMD, in intrinsic atomic orbitals that are built on the free atoms' Hartree–Fock orbitals. The frontier levels are that calculation's too, where the lowest empty one is often a diffuse state, and the dipole is about the centre of mass.", "tests": "Of 464 species that were searched again with twice the starts, 13 came out over 14 kJ/mol lower with outer waters, which is 2.5 powers of ten in a constant, and 13 as much higher. The largest fall was 25 kJ/mol. Of 925 searches of outer waters on ions that had several, 1 ended over 25 kJ/mol above their middle one, or the lower of two. Such a stray is left out, but wouldn't be noticed in a complex with a ligand, which nearly always has only one. In 189 reactions with no outer waters, ωB97M-V/def2-QZVPPD was 2.9 kJ/mol from the main method on average (4.2% of their free energies' mean size). In 189 reactions with no outer waters, ωB97M-V by Psi4 was 0.9 kJ/mol from the main method on average (1.3% of their free energies' mean size).", "runs": "The runs below include those on rival forms, whose warnings needn't apply to the forms that are used."}, "results": [{"model": "with 12 outer waters", "equation": "[Fe(OH)(H₂O)₅]²⁺ + H⁺ + e⁻ ⇌ [Fe(H₂O)₆]²⁺", "known_error": "Against 76 potentials that were measured, or follow from measured constants, ωB97M-V's values with 12 outer waters were 0.20 V off on average (34% of their mean size), with a mean error of +0.12. The other methods' average misses were: PBE0-D3(BJ) 0.19, r²SCAN-D4 0.31, CCSD(T) 0.08 (on 12). Between like-charged cases that differ only in the ion or the ligand, the 104 changes were off by 35% of their measured mean size, and 96% of the 83 of 0.2 V or more had the right sign. Within one oxidation state, the 46 changes were off by 14% of their measured mean size, and 100% of the 35 of 0.2 V or more had the right sign. The check of ωB97M-V, whose marks were 0.3 V, 50% and 85%, was passed. For the 7 with this case's charges, the mean error was +0.11, with a standard deviation of 0.21. For the 5 with this ion, the mean error was +0.23, with a standard deviation of 0.18. For the 47 with only water's ligands, the mean error was +0.14, with a standard deviation of 0.27.", "scatter": "Independent searches of one solute's outer waters scatter by about 6 kJ/mol, which here is a standard deviation of about 0.05 in the value.", "standard potential against the hydrogen electrode, in V": {"ωB97M-V": 1.13, "PBE0-D3(BJ)": 0.94, "r²SCAN-D4": 0.34}, "agreement": "The 3 methods agree in sign, and span 0.79, or 70% of ωB97M-V's value. They share the structures and the model of the water, whose errors aren't in that spread."}, {"model": "with no outer waters", "equation": "[Fe(OH)(H₂O)₅]²⁺ + H⁺ + e⁻ ⇌ [Fe(H₂O)₆]²⁺", "known_error": "Against 76 potentials that were measured, or follow from measured constants, ωB97M-V's values with no outer waters were 0.47 V off on average (83% of their mean size), with a mean error of +0.43. The other methods' average misses were: PBE0-D3(BJ) 0.36, r²SCAN-D4 0.27, LC-ωPBE-D3(BJ) 0.44, CCSD(T) 0.29 (on 12). Between like-charged cases that differ only in the ion or the ligand, the 104 changes were off by 29% of their measured mean size, and 99% of the 83 of 0.2 V or more had the right sign. Within one oxidation state, the 46 changes were off by 18% of their measured mean size, and 100% of the 35 of 0.2 V or more had the right sign. The check of ωB97M-V, whose marks were 0.3 V, 50% and 85%, was missed. For the 7 with this case's charges, the mean error was +0.40, with a standard deviation of 0.06. For the 5 with this ion, the mean error was +0.36, with a standard deviation of 0.45. For the 47 with only water's ligands, the mean error was +0.43, with a standard deviation of 0.37.", "standard potential against the hydrogen electrode, in V": {"ωB97M-V": 1.44, "PBE0-D3(BJ)": 1.29, "r²SCAN-D4": 0.69, "LC-ωPBE-D3(BJ)": 1.55}, "agreement": "The 4 methods agree in sign, and span 0.86, or 60% of ωB97M-V's value. They share the structures and the model of the water, whose errors aren't in that spread.", "in_another_continuum": {"ωB97M-V in C-PCM": 1.59}}], "change_per_unit_of_pH_V": -0.059, "free_energy's_parts_kJ_per_mol, with H₂ as the reductant": {"ωB97M-V energy in a vacuum": -185.6, "ωB97M-V SMD solvation": 20.4, "B3LYP-D4 nuclear motion, with spin and symmetry": 26.0, "total with no outer waters": -139.2, "ωB97M-V change to the model with outer waters": 29.8, "total with 12 outer waters": -109.4}, "species": [{"species": "[Fe(OH)(H₂O)₅]²⁺", "spin": "sextet", "spins_tried": ["sextet"], "ωB97M-V_⟨S²⟩": 8.757, "coordination_number": 6, "shape": "octahedral", "opposite_each_other": ["H₂O and H₂O", "H₂O and H₂O", "H₂O and OH"], "bonds_to_the_centre": [{"donor": "OH", "B3LYP-D4_lengths_Å": [1.824], "ωB97M-V_bond_orders": [0.73]}, {"donor": "H₂O", "B3LYP-D4_lengths_Å": [2.088, 2.093, 2.094, 2.105, 2.149], "ωB97M-V_bond_orders": [0.22, 0.22, 0.22, 0.21, 0.16]}], "ωB97M-V_charges_e": {"Fe": 1.92, "H₂O, on average": 0.12, "OH": -0.53}, "ωB97M-V_spin_on_the_centre": 4.31, "most_positive_proton": {"on": "O", "ωB97M-V_charge_e": 0.449, "B3LYP-D4_bond_length_Å": 0.973}, "ωB97M-V_levels_eV": {"highest filled": -11.289, "lowest empty": -1.52}, "ωB97M-V_dipole_D": 4.83, "ωB97M-V_SMD_solvation_energy_kJ_per_mol": -934.3, "B3LYP-D4_zero_point_energy_kJ_per_mol": 355.4, "symmetry_number": 4, "searched": {"relaxations by the learned potential": 264, "constitutions ranked by DFT": 9, "forms that DFT began to relax": 6}, "B3LYP-D4_harmonic_wavenumbers_cm⁻¹": "40 74 92 100 105 113 131 141 158 163 165 169 184 189 196 279 286 339 356 368 400 415 424 439 444 507 601 628 632 635 639 660 1567 1569 1575 1584 1585 3725 3729 3731 3733 3739 3776 3799 3806 3809 3809 3813", "B3LYP-D4_atoms_Å": "Fe 0.000 0.000 0.000; O -1.572 0.637 -1.227; O -1.270 -1.098 1.241; O -0.575 1.636 1.270; O 1.603 -0.167 1.336; O 0.432 -1.444 -1.027; O 1.180 1.446 -0.974; H -2.251 1.215 -0.838; H -2.044 -0.053 -1.725; H -1.185 -2.066 1.184; H -1.267 -0.879 2.189; H -0.288 2.516 0.973; H -1.519 1.722 1.487; H 1.465 0.188 2.231; H 1.992 -1.051 1.445; H 0.917 -1.353 -1.864; H 0.934 1.640 -1.894; H 2.137 1.272 -0.977", "its_clusters_with_outer_waters": [{"hydrogen_bonds_given_to_the_outer_waters": 10, "hydrogen_bonds_taken_from_them": 4, "ωB97M-V_charge_on_them_e": 0.62, "B3LYP-D4_bonds_to_the_centre_Å": {"OH": [1.906], "H₂O": [2.053, 2.065, 2.075, 2.11, 2.111]}, "ωB97M-V_chemical_potential_less_that_with_no_outer_waters_kJ_per_mol": -46.7}, {"hydrogen_bonds_given_to_the_outer_waters": 11, "hydrogen_bonds_taken_from_them": 4, "ωB97M-V_charge_on_them_e": 0.63, "B3LYP-D4_bonds_to_the_centre_Å": {"OH": [1.894], "H₂O": [2.066, 2.073, 2.091, 2.106, 2.116]}, "ωB97M-V_chemical_potential_less_that_with_no_outer_waters_kJ_per_mol": -48.1}, {"hydrogen_bonds_given_to_the_outer_waters": 11, "hydrogen_bonds_taken_from_them": 3, "ωB97M-V_charge_on_them_e": 0.67, "B3LYP-D4_bonds_to_the_centre_Å": {"OH": [1.89], "H₂O": [2.053, 2.07, 2.084, 2.107, 2.114]}, "ωB97M-V_chemical_potential_less_that_with_no_outer_waters_kJ_per_mol": -51.6}], "the_first_cluster's_B3LYP-D4_atoms_Å": "Fe 0.000 0.000 0.000; O -1.311 -0.015 -1.580; O -1.498 -0.806 1.187; O -0.763 1.906 0.491; O 1.263 0.190 1.679; O 0.698 -1.734 -0.376; O 1.412 0.973 -1.151; H -2.140 0.535 -1.447; H -1.630 -0.930 -1.829; H -1.576 -1.786 1.143; H -1.690 -0.486 2.111; H -0.184 2.519 1.017; H -1.670 1.923 0.921; H 0.901 0.629 2.496; H 1.629 -0.698 1.942; H 1.175 -1.826 -1.216; H 1.084 1.527 -1.923; H 2.041 1.527 -0.628; O 0.834 3.547 1.912; H 1.708 3.312 1.524; H 0.738 4.508 1.832; O 2.142 -2.335 1.848; H 1.642 -2.923 2.434; H 1.653 -2.348 0.988; O -2.198 -2.468 -2.168; H -3.160 -2.470 -2.286; H -2.036 -2.948 -1.323; O -2.079 0.344 3.512; H -1.251 0.826 3.756; H -2.373 -0.131 4.303; O 0.317 1.611 3.761; H 0.855 1.640 4.567; H 0.472 2.463 3.290; O -3.502 1.476 -1.226; H -3.547 1.556 -0.248; H -3.073 2.311 -1.506; O -3.932 4.466 2.279; H -3.230 4.949 2.744; H -4.124 5.011 1.500; O -3.193 1.926 1.539; H -3.456 2.829 1.838; H -3.022 1.396 2.347; O -1.309 -3.373 0.286; H -1.129 -4.245 0.667; H -0.433 -2.986 0.025; O -1.535 3.452 -1.709; H -1.195 3.009 -0.898; H -1.559 4.399 -1.500; O 0.501 2.390 -3.189; H -0.236 2.897 -2.768; H 1.127 3.058 -3.507; O 2.919 2.216 0.749; H 3.886 2.264 0.803; H 2.649 1.421 1.255"}, {"species": "[Fe(H₂O)₆]²⁺", "spin": "quintet", "spins_tried": ["quintet"], "ωB97M-V_⟨S²⟩": 6.005, "coordination_number": 6, "shape": "octahedral", "bonds_to_the_centre": [{"donor": "H₂O", "B3LYP-D4_lengths_Å": [2.141, 2.148, 2.154, 2.154, 2.155, 2.157], "ωB97M-V_bond_orders": [0.17, 0.17, 0.16, 0.16, 0.16, 0.16]}], "ωB97M-V_charges_e": {"Fe": 1.45, "H₂O, on average": 0.09}, "ωB97M-V_spin_on_the_centre": 3.8, "most_positive_proton": {"on": "O", "ωB97M-V_charge_e": 0.437, "B3LYP-D4_bond_length_Å": 0.971}, "ωB97M-V_levels_eV": {"highest filled": -8.986, "lowest empty": 0.289}, "ωB97M-V_dipole_D": 6.34, "ωB97M-V_SMD_solvation_energy_kJ_per_mol": -913.9, "B3LYP-D4_zero_point_energy_kJ_per_mol": 380.4, "symmetry_number": 24, "searched": {"relaxations by the learned potential": 264, "constitutions ranked by DFT": 10, "forms that DFT began to relax": 6}, "other_forms": [{"form": "[Fe(H₂O)₅]²⁺", "spin": "quintet", "shape": "trigonal bipyramidal", "donors": {"H₂O": 5}, "free_energy_above_it_with_no_outer_waters_kJ_per_mol": {"ωB97M-V": 20.1, "PBE0-D3(BJ)": 16.0, "r²SCAN-D4": 21.0, "LC-ωPBE-D3(BJ)": 14.2}}], "B3LYP-D4_harmonic_wavenumbers_cm⁻¹": "55 72 82 85 88 98 106 126 128 129 131 134 142 158 174 238 244 281 287 306 310 324 340 341 344 372 385 485 515 527 529 556 559 1568 1571 1576 1576 1581 1585 3748 3752 3753 3756 3757 3758 3823 3827 3829 3831 3832 3833", "B3LYP-D4_atoms_Å": "Fe 0.000 0.000 0.000; O 1.214 1.707 -0.501; O -1.705 0.928 -0.935; O 0.618 -0.842 -1.869; O -0.671 0.820 1.868; O -1.142 -1.809 0.273; O 1.660 -0.880 1.054; H 1.942 1.949 0.095; H 0.768 2.540 -0.724; H -1.738 1.898 -0.978; H -2.593 0.647 -0.661; H 0.641 -1.812 -1.921; H 1.470 -0.537 -2.223; H -1.256 1.594 1.810; H 0.013 1.055 2.517; H -2.111 -1.742 0.265; H -0.925 -2.376 1.030; H 2.333 -0.291 1.433; H 1.470 -1.539 1.741", "its_clusters_with_outer_waters": [{"hydrogen_bonds_given_to_the_outer_waters": 12, "hydrogen_bonds_taken_from_them": 2, "ωB97M-V_charge_on_them_e": 0.67, "B3LYP-D4_bonds_to_the_centre_Å": {"H₂O": [2.131, 2.146, 2.166, 2.175, 2.197, 2.209]}, "ωB97M-V_chemical_potential_less_that_with_no_outer_waters_kJ_per_mol": -25.3}, {"hydrogen_bonds_given_to_the_outer_waters": 11, "hydrogen_bonds_taken_from_them": 3, "ωB97M-V_charge_on_them_e": 0.6, "B3LYP-D4_bonds_to_the_centre_Å": {"H₂O": [2.154, 2.155, 2.157, 2.172, 2.178, 2.193]}, "ωB97M-V_chemical_potential_less_that_with_no_outer_waters_kJ_per_mol": -16.6}, {"hydrogen_bonds_given_to_the_outer_waters": 12, "hydrogen_bonds_taken_from_them": 3, "ωB97M-V_charge_on_them_e": 0.61, "B3LYP-D4_bonds_to_the_centre_Å": {"H₂O": [2.089, 2.152, 2.157, 2.18, 2.237, 2.241]}, "ωB97M-V_chemical_potential_less_that_with_no_outer_waters_kJ_per_mol": -15.1}], "the_first_cluster's_B3LYP-D4_atoms_Å": "Fe 0.000 0.000 0.000; O 0.581 1.889 -0.908; O -2.026 0.387 -0.791; O 0.527 -1.036 -1.828; O -0.648 0.921 1.810; O -0.722 -1.885 0.869; O 2.029 -0.335 0.612; H 1.132 2.440 -0.301; H -0.226 2.423 -1.065; H -2.246 1.346 -0.727; H -2.696 -0.137 -0.295; H 0.723 -1.977 -1.615; H -0.237 -1.068 -2.450; H -0.727 1.906 1.805; H -0.152 0.688 2.632; H -1.709 -1.904 0.877; H -0.397 -2.092 1.778; H 2.396 0.277 1.291; H 2.278 -1.248 0.898; O -1.901 -0.993 -3.120; H -2.102 -0.548 -3.958; H -2.081 -0.335 -2.404; O -0.746 3.653 1.652; H 0.224 3.750 1.486; H -0.956 4.210 2.417; O 2.547 -2.917 1.336; H 3.456 -3.299 1.386; H 2.084 -3.354 0.588; O -3.530 -2.943 -2.009; H -3.067 -3.795 -2.020; H -2.947 -2.326 -2.512; O 0.778 -3.541 -0.699; H 0.076 -3.144 -0.130; H 0.416 -4.369 -1.046; O 2.799 1.393 2.604; H 3.675 1.362 3.016; H 2.166 0.997 3.252; O 0.822 0.150 3.975; H 0.521 0.296 4.885; H 0.796 -0.829 3.820; O 0.648 -2.427 3.178; H 1.424 -2.710 2.628; H 0.440 -3.170 3.765; O -3.387 -1.662 0.385; H -4.172 -1.775 0.941; H -3.535 -2.202 -0.434; O 1.877 3.383 0.994; H 2.290 2.742 1.625; H 2.541 4.066 0.819; O -1.960 3.096 -0.725; H -1.675 3.464 0.144; H -2.458 3.794 -1.176; O 5.100 -3.904 1.580; H 5.672 -3.692 0.825; H 5.141 -4.871 1.651"}], "run_times": ["a search by a learned potential (OrbMol-v2, with a cheap continuum), with single points by B3LYP-D4 in C-PCM water in PySCF, 3 runs (3 to 22 atoms): 18 to 228 s each on 8 vCPUs (AMD EPYC, Intel Xeon).", "relaxation of the likeliest forms by B3LYP-D4 in C-PCM water, in PySCF, 3 runs (19 to 22 atoms): 346 to 1,075 s each on 8 vCPUs (AMD EPYC).", "a search by a learned potential (OrbMol-v2, with a cheap continuum), with single points and forces by B3LYP-D4 in C-PCM water in PySCF, 2 runs (21 to 22 atoms): 222 to 238 s each on 8 vCPUs (AMD EPYC).", "relaxation of the likeliest forms by B3LYP-D4 in C-PCM water, in PySCF (3 atoms): 17 s on 4 vCPUs (AMD EPYC).", "vibrations by B3LYP-D4 in C-PCM water, in PySCF, 2 runs (2 to 3 atoms): 5 to 7 s each on 4 vCPUs (AMD EPYC).", "def2-TZVPD single points in PySCF, in four functionals in SMD water, and in ωB97M-V also in C-PCM and a vacuum, 11 runs (2 to 19 atoms): 5 to 662 s each on 4 vCPUs (AMD EPYC).", "vibrations by B3LYP-D4 in C-PCM water, in PySCF, 4 runs (16 to 19 atoms): 232 to 411 s each on 16 vCPUs (AMD EPYC, Intel Xeon).", "a search of outer waters by a learned potential (OrbMol-v2, with a cheap continuum), 6 runs (54 to 55 atoms): 600 to 1,347 s each on 32 vCPUs (AMD EPYC, Intel Xeon).", "relaxation with outer waters by B3LYP-D4 in C-PCM water, in PySCF, 6 runs (54 to 55 atoms): 812 to 2,263 s each on 16 vCPUs (AMD EPYC, Intel Xeon).", "vibrations with outer waters by B3LYP-D4 in C-PCM water, in PySCF, 18 runs (54 to 55 atoms): 1,558 to 2,946 s each on 32 vCPUs (AMD EPYC, Intel Xeon).", "def2-TZVPD single points in PySCF, in three functionals in SMD water, 6 runs (54 to 55 atoms): 1,197 to 1,705 s each on 16 vCPUs (AMD EPYC, Intel Xeon).", "relaxation by B3LYP-D4 in C-PCM water, in PySCF (2 atoms): 17 s on 4 vCPUs (AMD EPYC)."]}